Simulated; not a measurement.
{"formula": "PaHCl6", "space_group": "P-1", "property": "orbital make-up of the electronic states", "method": {"name": "r²SCAN+rVV10, with Löwdin's projections of the states", "program": "our DFT code", "known_error": "In our tests on 61 crystals, our DFT code and VASP agreed within 0.05 eV on a centre and 1 point on a share nine times in ten, but another choice of orbitals often changes a share by 10 to 60% of itself, and typically moves a centre by 0.1 eV, or by 0.3 for an early metal's d and 0.7 for a metal's p."}, "notes": ["Our DFT code projects the states on free atoms' orbitals, made orthogonal by Löwdin's method, and our own script averages over energy, so counts and shares are approximate.", "A shell's centre is the mean energy of the middle 80% of its filled states, over all its element's atoms, and its marks are the means around their 10% and 90% points. Its count includes its share of the bonds, so a formally empty shell has one too.", "Energies are from the valence-band top, and states are counted down to −12 eV, or −17 for Pa 6d and Cl 3p. A shell may have gaps between its marks, so its centre is a mean and needn't be a level. Weight in a distant band can pull a mark far out, and the centre too.", "In reality the 5f states of Pa are much changed by spin–orbit coupling and by correlation, which are left out, so their figures are only a rough guide.", "The shares of the highest filled and the lowest empty state are means over any states that are degenerate with them. Those within 0.3 eV can differ, since a flatter band nearby can outweigh that state.", "The rest of the states lies in shells that aren't named, such as most elements' outer s, or in no orbital, as between the atoms. Most metals' empty p shells aren't projected on, so their neighbours' counts and shares take in part of that weight.", "The d shell of Pa is wide enough to take in part of the neighbours' states, so its weight in the filled states can be too high.", "The remaining notes are on the crystal's structure and ground state.", "Few compounds of Pa have been made, so a missing competing phase is likelier than usual.", "Where empty 5f levels set the gap, that in r²SCAN+rVV10 can be far narrower than a hybrid functional's, and we haven't tested it against measurement.", "With spin–orbit coupling a gap in r²SCAN+rVV10 is usually too narrow, so it needn't be nearer the real one than the gap without."], "values": {"filled_shells": {"Pa 6d": {"electrons_per_atom": 2.5, "centre_eV": null, "lower_mark_eV": null, "upper_mark_eV": -1.2}, "Pa 5f": {"electrons_per_atom": 1.6, "centre_eV": -0.98, "lower_mark_eV": -1.7, "upper_mark_eV": -0.6}, "H 1s": {"electrons_per_atom": 0.5, "centre_eV": -5.41, "lower_mark_eV": -5.6, "upper_mark_eV": -5.2}, "Cl 3p": {"electrons_per_atom": 5.2, "centre_eV": -1.39, "lower_mark_eV": -3.0, "upper_mark_eV": -0.4}}, "shares_within_0.3_eV_of_the_valence_band_top_percent": {"Cl 3p": 98, "Pa 5f": 1, "the rest": 1}, "shares_within_0.3_eV_of_the_conduction_band_bottom_percent": {"Pa 5f": 95, "Cl 3p": 4, "the rest": 1}, "shares_of_the_highest_filled_state_percent": {"Cl 3p": 97, "Pa 5f": 2, "the rest": 1}, "shares_of_the_lowest_empty_state_percent": {"Pa 5f": 100}}, "structure": {"cell": {"a": 6.501, "b": 6.933, "c": 6.396, "alpha": 63.89, "beta": 59.55, "gamma": 61.17}, "sites": [["Pa", "1a", 0, 0, 0], ["H", "1c", 0, 0.5, 0], ["Cl", "2i", 0.0933, 0.7564, 0.389], ["Cl", "2i", 0.2217, 0.2822, 0.9241], ["Cl", "2i", 0.4129, 0.7584, 0.7505]], "relaxed_in": "r²SCAN+rVV10", "starting_structure": "a calculated one from the Alexandria database"}, "ground_state": {"method": "r²SCAN+rVV10", "program": "our DFT code", "energy_above_hull_meV_per_atom": 29, "magnetic_order": "none"}, "notes_on_the_results": {"notes": ["Part of Pa 6d lies far down, among the s bands, which pull its lower mark down to −13.8 eV, and can pull its centre too, which comes out at −4.41 eV, so neither is given as a value."]}, "run_times": {"this_property": ["Our DFT code, r²SCAN+rVV10 single point with density of states (8 atoms, 5×5×5 k-mesh, 1,320-point k-mesh for the density of states): 67 s on 16 vCPUs (Intel Xeon)."]}}